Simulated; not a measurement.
{"title": "On amorphous AlF₃, B(CH₃)₃ hands one CH₃ to one Al atom, and leaves with one of the surface's halogen atoms", "sort": "barrier of a ligand exchange", "process": "A model of a step in thermal atomic layer etching. Materials and reagents are varied systematically, so this pair needn't be a known or workable etch.", "equation": "F* + B(CH₃)₃ → CH₃* + BF(CH₃)₂", "notation": "A star marks what is bound to the surface. Each gas is the one written molecule, though some would condense or form dimers, as those of Al and Ga do strongly.", "surface": "amorphous AlF₃. The reacting atom is one of the top Al atoms, chosen for its low coordination. It starts with 5 F as neighbours, of which 1 F is terminal. Only paths that hand the ligand to that atom were searched.", "series": [{"series": "On fluorides and fluorinated surfaces, B(CH₃)₃ hands one CH₃ to a metal atom, and leaves with one of the surface's halogen atoms", "what_changes": "the surface", "here": "amorphous AlF₃"}, {"series": "On surfaces of AlF₃, B(CH₃)₃ hands one CH₃ to a metal atom, and leaves with one of the surface's halogen atoms", "what_changes": "the face or the site", "here": "amorphous AlF₃"}, {"series": "On amorphous AlF₃, a reagent hands one CH₃ to one Al atom, and leaves with one of the surface's halogen atoms", "what_changes": "the reagent", "here": "B(CH₃)₃"}, {"series": "On amorphous AlF₃, M(CH₃)₃ hands one CH₃ to one Al atom, and leaves with one of the surface's halogen atoms", "what_changes": "the central atom M", "here": "B"}, {"series": "On amorphous AlF₃, BL₃ hands one L to one Al atom, and leaves with one of the surface's halogen atoms", "what_changes": "the ligand L", "here": "CH₃"}], "method": {"slab": "The slab is the lowest of 16 melts that were quenched within about 25 ps by the learned potential PET-MAD with D3(BJ). Both its sides were relaxed in r²SCAN+rVV10 before its lowest atoms were held. For this record DFT relaxed all but the 46 held atoms of the slab's 104 (Al₂₆F₇₈), in a periodic cell of 11.80 by 11.80 Å at 90° (1.39 nm²) that is 27.5 Å high.", "dft": "Plane-wave PAW DFT, with a cutoff of 570 eV (around which the plane waves fade out), the Γ point alone, Gaussian smearing of 0.02 eV and a dipole correction. Each gas is one molecule in a box, at the same cutoff. Structures were converged on r²SCAN+rVV10's own forces, to 0.03 eV/Å unless a doubt says otherwise, by our optimiser, in which a learned potential only chooses the next point. Each energy is then a single point with a search for lower electronic states, magnetic ones included. The values in HSE06-D3(BJ), rev-vdW-DF2, RPBE and ωB97M-V are such single points on r²SCAN+rVV10's structures, and not those methods' own minima or saddles. RPBE has no dispersion term, so can put a state that dispersion binds, as it does a large adsorbed molecule, far too high.", "search": "Paths were searched with the potential PET-MAD (PET-MAD-S 1.6, learned from r²SCAN without spin), with D3(BJ) added. From 45 choices of reacting atoms it relaxed 209 poses with the bonds half made, tried to climb from 32 of them to saddles, and drove the bonds from 20 other starts, and found 49 paths, repeats included. The choices were of these sorts: B goes to a terminal F of the same Al atom; B goes to a bridging F of the same Al atom; B goes to a bridging F that isn't bonded to that Al atom. 3 of the lowest paths were then tried in DFT. The record gives one that runs downhill from the gas if there is one, and otherwise the lowest, preferring those without side reactions. Each saddle has a negative curvature in DFT, and was followed down on both sides. A lower path, or another reaction altogether, may exist. Any barrier between the gas and the path's start wasn't searched for in DFT. Where a path's products lie above its saddle, it was ranked mostly by their energy in the potential. The potential also searched for deeper bound states, from about 30 starts in which the ligand had already passed. By the potential, none was deep enough for its rise to the products to exceed the path's largest.", "zero_point_terms": "They are harmonic, from the vibrations of 19 atoms at and around the reacting bonds, with all the others held.", "warnings": "The optimiser's points go through the program's interface for dynamics, which can warn of a trajectory's energy whenever the search jumps to an unrelated structure. A real change of electronic state at a given structure shows against its single point, and is then listed as a doubt."}, "known_errors": ["This sort missed our check against the temperatures at which chlorosilanes begin to exchange Cl for F on fluoride powders, which tests only an order. Over 14 cases, the path's highest point over the free reagent in r²SCAN+rVV10 put 16 of 22 like pairs (73%) in the measured order, where the mark was 75% and chance gives 50%. No other reagent or sort of surface was tested. Si(CH₃)₄, which doesn't react, lay above SiCl₄ on 5 of the 5 fluorides that have both values, where the mark was 5 of 6. No single step's measured barrier was found.", "A search with twice the effort and another seed led DFT to a highest saddle or a product over 0.1 eV lower in 8 of 28 repeated cases (by up to 1.19 eV), and to another sort of outcome in 3. On bare oxides alone, it found a lower one in 4 of 7. A finer k-mesh changed 14 cases' energies by 0.003 eV on average (0.4% of their mean size), and by at most 0.01.", "Molecules and crystals passed our check of the changes between like cases, against measured or tabulated enthalpies, which include the vibrations that these energies lack. r²SCAN+rVV10's mean errors, with their shares of the enthalpies' mean size, were 0.17 eV (5%) for 19 sublimations of halides, 0.10 eV (9%) for 13 gaseous dimers and adducts, 0.31 eV (33%) for 9 gas reactions that each exchange two to four F for Cl (half of it from InF₃ alone) and 0.33 eV (35%) for 4 reactions that form gaseous acetylacetonates. In the first two groups its values mostly lie above the enthalpies. On r²SCAN+rVV10's structures the four shares were 4, 8, 50 and 52% in HSE06-D3(BJ); 11, 10, 39 and 46% in rev-vdW-DF2; 43, 42, 41 and 53% in RPBE; 4, 5, 35 and 24% in ωB97M-V.", "Energies are electronic ones, extrapolated to no smearing, with no zero-point, thermal or entropy terms and no spin–orbit coupling. They hold for this slab and coverage, and the slab's size wasn't varied for this case."], "doubts": ["An amorphous surface has many unlike sites, and this is one site of one small model.", "Some of these results are doubtful; see the notes after them."], "reacting_bonds": {"site_and_mechanism": "B goes to a terminal F of the same Al atom", "bonds_to_form": ["C106–Al17", "B105–F99"], "bonds_to_break": ["B105–C106"], "bonds_free_to_break_or_stay": ["F99–Al17"]}, "outcome": "One saddle was found on the path.", "values": [{"quantity": "barrier", "definition": "The energy of the saddle less that of the adsorbed complex. The path itself starts 0.43 eV above the latter, and no barrier between those two was calculated.", "eV": {"r²SCAN+rVV10": 1.02, "HSE06-D3(BJ)": 1.05, "rev-vdW-DF2": 0.95, "RPBE": 0.79, "ωB97M-V": 1.0}, "agreement": "The slab's 4 methods with dispersion span 0.10 eV, or 10% of r²SCAN+rVV10's value.", "zero_point_term_to_add_eV": {"r²SCAN+rVV10": -0.01}}, {"quantity": "saddle's energy from the gas", "definition": "The energy of the saddle less that of the reactants apart. It's negative where the saddle lies below the gas's level.", "eV": {"r²SCAN+rVV10": 0.38, "HSE06-D3(BJ)": 0.47, "rev-vdW-DF2": 0.46, "RPBE": 1.06, "ωB97M-V": 0.38}, "agreement": "The slab's 4 methods with dispersion agree on the sign, and span 0.09 eV, or 24% of r²SCAN+rVV10's value. RPBE, without dispersion, has the same sign as r²SCAN+rVV10.", "zero_point_term_to_add_eV": {"r²SCAN+rVV10": 0.05}}, {"quantity": "reverse barrier", "definition": "The energy of the saddle less that of the path's end.", "eV": {"r²SCAN+rVV10": 0.47, "HSE06-D3(BJ)": 0.6, "rev-vdW-DF2": 0.55, "RPBE": 0.66, "ωB97M-V": 0.51}, "agreement": "The slab's 4 methods with dispersion span 0.13 eV, or 28% of r²SCAN+rVV10's value.", "zero_point_term_to_add_eV": {"r²SCAN+rVV10": 0.03}}, {"quantity": "largest rise", "definition": "Each method's own largest rise from one state to a later one, between the reactants and the products, among the states that it calculated. In r²SCAN+rVV10 it's from the adsorbed complex to the saddle.", "eV": {"r²SCAN+rVV10": 1.02, "HSE06-D3(BJ)": 1.05, "rev-vdW-DF2": 0.95, "RPBE": 1.06, "ωB97M-V": 1.0}, "agreement": "The slab's 4 methods with dispersion span 0.10 eV, or 10% of r²SCAN+rVV10's value.", "zero_point_term_to_add_eV": {"r²SCAN+rVV10": -0.01}}, {"quantity": "adsorption energy", "definition": "The energy of the adsorbed complex less that of the reactants apart. It's negative where the gas binds, before it reacts. Only places near the reacting sites were searched.", "eV": {"r²SCAN+rVV10": -0.64, "HSE06-D3(BJ)": -0.58, "rev-vdW-DF2": -0.49, "RPBE": 0.27, "ωB97M-V": -0.62}, "agreement": "The slab's 4 methods with dispersion agree on the sign, and span 0.15 eV, or 23% of r²SCAN+rVV10's value. RPBE, without dispersion, has the opposite sign to r²SCAN+rVV10.", "zero_point_term_to_add_eV": {"r²SCAN+rVV10": 0.06}}, {"quantity": "reaction energy", "definition": "The energy of the products apart less that of the reactants apart. It's negative where the step releases energy. The surface after was relaxed from this path's end, and may not be in its lowest form.", "eV": {"r²SCAN+rVV10": 0.31, "HSE06-D3(BJ)": 0.25, "rev-vdW-DF2": 0.24, "RPBE": 0.24, "ωB97M-V": 0.25}, "agreement": "The slab's 4 methods with dispersion agree on the sign, and span 0.07 eV, or 23% of r²SCAN+rVV10's value. RPBE, without dispersion, has the same sign as r²SCAN+rVV10.", "zero_point_term_to_add_eV": {"r²SCAN+rVV10": -0.01}}, {"quantity": "reaction energy before anything leaves", "definition": "The energy of the path's end less that of the reactants apart.", "eV": {"r²SCAN+rVV10": -0.09, "HSE06-D3(BJ)": -0.13, "rev-vdW-DF2": -0.09, "RPBE": 0.39, "ωB97M-V": -0.13}, "agreement": "The slab's 4 methods with dispersion agree on the sign, and span 0.04 eV. RPBE, without dispersion, has the opposite sign to r²SCAN+rVV10.", "zero_point_term_to_add_eV": {"r²SCAN+rVV10": 0.02}}, {"quantity": "desorption energy of what leaves", "definition": "The energy of the products apart less that of the path's end. It includes the surface's relaxation afterwards, and no barrier to it was searched for.", "eV": {"r²SCAN+rVV10": 0.4, "HSE06-D3(BJ)": 0.38, "rev-vdW-DF2": 0.33, "RPBE": -0.16, "ωB97M-V": 0.38}, "agreement": "The slab's 4 methods with dispersion agree on the sign, and span 0.07 eV, or 18% of r²SCAN+rVV10's value. RPBE, without dispersion, has the opposite sign to r²SCAN+rVV10.", "zero_point_term_to_add_eV": {"r²SCAN+rVV10": -0.03}}], "rate_constants": {"about": "log₁₀ of rates in s⁻¹ over one saddle at one site, by harmonic transition-state theory. Each takes its method's energies, and r²SCAN+rVV10's quantum vibrations of the atoms that the zero-point terms cover, with those under 50 cm⁻¹ raised to that. The spread is that of the methods with dispersion. It isn't the whole error, since tunnelling, other paths, anharmonic motion and the other atoms' entropy are left out. None is given where a barrier is too low for the theory, or from a molecule that the method binds by under 3kT. They haven't been checked against measurements, and aren't rates of growth or etching.", "tables": [{"of": "From the gas over the saddle. It's for a free site and an ideal gas at 1 Torr, and holds while adsorbed molecules mostly desorb again. None is given where they would mostly fill the site.", "rates": [{"celsius": 150, "log10_per_second": {"r²SCAN+rVV10": -5.5, "HSE06-D3(BJ)": -6.5, "rev-vdW-DF2": -6.4, "RPBE": -13.6, "ωB97M-V": -5.5}, "spread_in_decades": 1.0}, {"celsius": 250, "log10_per_second": {"r²SCAN+rVV10": -4.4, "HSE06-D3(BJ)": -5.3, "rev-vdW-DF2": -5.2, "RPBE": -11.0, "ωB97M-V": -4.4}, "spread_in_decades": 0.9}, {"celsius": 350, "log10_per_second": {"r²SCAN+rVV10": -3.7, "HSE06-D3(BJ)": -4.4, "rev-vdW-DF2": -4.3, "RPBE": -9.2, "ωB97M-V": -3.7}, "spread_in_decades": 0.7}]}, {"of": "From the adsorbed complex over the saddle. The molecule can desorb instead, so this doesn't rank gases by how readily they react.", "rates": [{"celsius": 150, "log10_per_second": {"r²SCAN+rVV10": -0.1, "HSE06-D3(BJ)": -0.5, "rev-vdW-DF2": 0.8, "RPBE": null, "ωB97M-V": 0.2}, "spread_in_decades": 1.3}, {"celsius": 250, "log10_per_second": {"r²SCAN+rVV10": 2.2, "HSE06-D3(BJ)": 1.9, "rev-vdW-DF2": 2.9, "RPBE": null, "ωB97M-V": 2.4}, "spread_in_decades": 1.0}, {"celsius": 350, "log10_per_second": {"r²SCAN+rVV10": 3.8, "HSE06-D3(BJ)": 3.5, "rev-vdW-DF2": 4.4, "RPBE": null, "ωB97M-V": 4.0}, "spread_in_decades": 0.9}]}, {"of": "Backwards from the path's end over the saddle. The molecule can desorb instead, so this doesn't rank gases by how readily they react.", "rates": [{"celsius": 150, "log10_per_second": {"r²SCAN+rVV10": 4.6, "HSE06-D3(BJ)": 3.1, "rev-vdW-DF2": 3.6, "RPBE": null, "ωB97M-V": 4.1}, "spread_in_decades": 1.5}, {"celsius": 250, "log10_per_second": {"r²SCAN+rVV10": 5.7, "HSE06-D3(BJ)": 4.5, "rev-vdW-DF2": 4.9, "RPBE": null, "ωB97M-V": 5.3}, "spread_in_decades": 1.2}, {"celsius": 350, "log10_per_second": {"r²SCAN+rVV10": 6.4, "HSE06-D3(BJ)": 5.4, "rev-vdW-DF2": 5.7, "RPBE": null, "ωB97M-V": 6.1}, "spread_in_decades": 1.0}]}]}, "states": {"about": "All of these are r²SCAN+rVV10's, unless a key names another method. An atom's number is its place in the cell, and a bonded neighbour is any atom within about 1.3 times the sum of the covalent radii, which at a saddle can be a mere contact. Energies count from the surface before the step, with any arriving gas far away. An imaginary wavenumber is from DFT's curvature along a direction that the optimiser's model gave, so its size is a lower limit. Stiff vibrations are the harmonic ones above 1300 cm⁻¹, of the atoms around the reacting bonds alone. A slab's gap and edges are those of the whole thin slab at its k-points, surface states and underside included, so they aren't the material's own. Where a molecule has no bound empty level, its LUMO is a state of its box. The dipole is the whole cell's, and is positive where its positive end is on top.", "in_order": [{"state": "the surface before the step", "is": "a minimum", "lengths_Å": {"F99–Al17": 1.64}, "bonded_neighbours_Å": {"Al17": "F99 1.64, F79 1.80, F37 1.80, F102 1.83, F95 1.86", "F99": "Al17 1.64"}, "bader_charges_e": {"Al17": 2.64, "F99": -0.86}, "gap_eV": {"r²SCAN+rVV10": 6.56, "HSE06-D3(BJ)": 7.94}, "band_edges_from_the_vacuum_eV": {"r²SCAN+rVV10": {"highest_filled": -9.36, "lowest_empty": -2.8}, "HSE06-D3(BJ)": {"highest_filled": -10.57, "lowest_empty": -2.63}}, "dipole_e_Å": 0.62}, {"state": "the arriving gas", "is": "a molecule of BC₃H₉", "lengths_Å": {"B105–C106": 1.57}, "bonded_neighbours_Å": {"B105": "C114 1.57, C106 1.57, C110 1.57", "C106": "H107 1.09, H108 1.09, H109 1.10, B105 1.57"}, "bader_charges_e": {"B105": 2.08, "C106": -0.67}, "homo_lumo_gap_eV": {"r²SCAN+rVV10": 6.66, "HSE06-D3(BJ)": 7.56}}, {"state": "the adsorbed complex", "is": "a minimum off the path, the lowest that was found with the gas whole, which may lie at another site", "energy_eV": -0.64, "lengths_Å": {"B105–C106": 1.59, "C106–Al19": 2.54, "H108–Al19": 2.28}, "bonded_neighbours_Å": {"Al19": "F58 1.76, F40 1.77, F71 1.77, F27 1.78, F74 1.80, C106 2.54", "B105": "C114 1.56, C110 1.56, C106 1.59", "C106": "H107 1.09, H108 1.10, H109 1.10, B105 1.59, Al19 2.54", "H108": "C106 1.10"}, "bader_charges_e": {"Al19": 2.65, "B105": 2.07, "C106": -0.81, "H108": -0.01, "sum over the atoms from the gas": 0.06}, "gap_eV": {"r²SCAN+rVV10": 6.12, "HSE06-D3(BJ)": 7.02}, "dipole_e_Å": 1.11, "other_bonds_since_the_reactants": "Al19–C106 formed"}, {"state": "the path's start", "is": "a minimum", "energy_eV": -0.21, "lengths_Å": {"C106–Al17": 3.65, "B105–F99": 2.51, "B105–C106": 1.57, "F99–Al17": 1.64}}, {"state": "the saddle", "is": "a saddle", "energy_eV": 0.38, "lengths_Å": {"C106–Al17": 2.0, "B105–F99": 1.46, "B105–C106": 2.3, "F99–Al17": 1.91}, "angles_deg": {"B105–C106–Al17": 77, "F99–Al17–C106": 88, "C106–B105–F99": 90, "Al17–F99–B105": 105}, "imaginary_wavenumber_per_cm": 167, "bonded_neighbours_Å": {"Al17": "F79 1.82, F37 1.82, F99 1.91, F95 1.97, F102 1.98, C106 2.00", "F99": "B105 1.46, Al17 1.91", "B105": "F99 1.46, C114 1.55, C110 1.56", "C106": "H109 1.09, H107 1.09, H108 1.10, Al17 2.00"}, "bader_charges_e": {"Al17": 2.6, "F99": -0.9, "B105": 2.14, "C106": -0.7}, "gap_eV": {"r²SCAN+rVV10": 5.59, "HSE06-D3(BJ)": 6.41}, "dipole_e_Å": 1.41}, {"state": "the path's end", "is": "a minimum", "energy_eV": -0.09, "lengths_Å": {"C106–Al17": 1.93, "B105–F99": 1.35, "B105–C106": 3.43, "F99–Al17": 3.53}, "bonded_neighbours_Å": {"Al17": "F37 1.83, F79 1.83, F102 1.85, F95 1.90, C106 1.93", "F99": "B105 1.35", "B105": "F99 1.35, C114 1.56, C110 1.56", "C106": "H109 1.09, H108 1.09, H107 1.09, Al17 1.93"}, "bader_charges_e": {"Al17": 2.56, "F99": -0.85, "B105": 2.21, "C106": -0.74}, "gap_eV": {"r²SCAN+rVV10": 5.59, "HSE06-D3(BJ)": 6.47}, "dipole_e_Å": 1.15}, {"state": "the surface after the step", "is": "a minimum", "lengths_Å": {"C106–Al17": 1.92}, "stiff_vibrations_per_cm": [1453, 1455, 3019, 3086, 3108], "bonded_neighbours_Å": {"Al17": "F79 1.82, F37 1.83, F102 1.87, F95 1.90, C106 1.92", "C106": "H109 1.09, H108 1.09, H107 1.09, Al17 1.92"}, "bader_charges_e": {"Al17": 2.56, "C106": -0.75}, "gap_eV": {"r²SCAN+rVV10": 5.49, "HSE06-D3(BJ)": 6.37}, "band_edges_from_the_vacuum_eV": {"r²SCAN+rVV10": {"highest_filled": -7.87, "lowest_empty": -2.38}, "HSE06-D3(BJ)": {"highest_filled": -8.58, "lowest_empty": -2.21}}, "dipole_e_Å": 0.96}, {"state": "the leaving gas", "is": "a molecule of BC₂H₆F", "lengths_Å": {"B105–F99": 1.34}, "bonded_neighbours_Å": {"F99": "B105 1.34", "B105": "F99 1.34, C114 1.56, C110 1.56"}, "bader_charges_e": {"F99": -0.85, "B105": 2.21}, "homo_lumo_gap_eV": {"r²SCAN+rVV10": 6.97, "HSE06-D3(BJ)": 7.8}}]}, "structures": {"about": "Positions in Å of the reacting groups and the atoms that hold them, with the vacuum along +z. The minima and saddles are r²SCAN+rVV10's. The slab is periodic in its plane, so two bonded atoms may be printed a cell apart.", "the path's start": "Al17 8.90 16.93 15.00; F37 7.12 16.93 14.74; F79 10.69 17.07 14.83; F95 8.91 18.77 14.82; F99 8.88 16.31 16.52; F102 8.97 15.66 13.68; B105 8.79 17.55 18.70; C106 8.67 18.96 18.03; H107 9.54 19.27 17.44; H108 7.76 19.10 17.43; H109 8.60 19.69 18.85; C110 7.50 16.79 19.17; H111 7.61 15.70 19.17; H112 7.30 17.08 20.21; H113 6.60 17.05 18.60; C114 10.20 17.01 19.14; H115 10.27 15.92 19.09; H116 11.04 17.44 18.60; H117 10.34 17.27 20.20", "the saddle": "Al17 8.92 16.88 15.19; F37 7.15 16.88 14.78; F79 10.70 17.01 14.87; F95 8.96 18.80 14.77; F99 8.97 15.08 15.83; F102 8.99 15.79 13.54; B105 8.92 15.20 17.28; C106 8.80 17.49 17.10; H107 9.69 18.12 17.24; H108 7.92 18.15 17.07; H109 8.70 16.98 18.06; C110 7.52 14.79 17.85; H111 7.43 13.70 17.74; H112 7.41 15.02 18.91; H113 6.69 15.24 17.30; C114 10.31 15.02 17.96; H115 10.58 13.96 17.90; H116 11.10 15.57 17.46; H117 10.30 15.30 19.01", "the path's end": "Al17 8.90 16.87 15.07; F37 7.11 16.91 14.73; F79 10.70 17.06 14.83; F95 8.91 18.75 14.82; F99 7.57 13.61 14.91; F102 8.99 15.68 13.65; B105 7.23 13.26 16.17; C106 8.90 16.18 16.86; H107 9.60 15.34 16.96; H108 9.24 16.93 17.58; H109 7.92 15.84 17.20; C110 5.80 13.67 16.64; H111 5.13 12.84 16.41; H112 5.72 13.84 17.71; H113 5.42 14.54 16.10; C114 8.27 12.42 16.97; H115 8.04 11.36 16.80; H116 9.30 12.58 16.64; H117 8.21 12.57 18.05"}, "notes_on_the_results": {"doubts": ["The path's start lies 0.43 eV above the adsorbed complex. No path up to it was converged, so a higher saddle may lie there."]}, "run_times": ["search for a molecule's low forms with the learned potential OrbMol-v2, 2 runs (10 to 13 atoms): 18 to 21 s each on 8 vCPUs (AMD EPYC).", "search for the step's paths with the learned potential PET-MAD and D3(BJ) (117 atoms): 5,078 s on 16 vCPUs (AMD EPYC).", "r²SCAN+rVV10 relaxation, with the learned potential PET-MAD choosing the steps, 7 runs (104 to 117 atoms): 37 to 229 s each on 16 vCPUs (AMD EPYC, Intel Xeon).", "r²SCAN+rVV10 single point, with a search for lower electronic states, 10 runs (104 to 117 atoms): 42 to 104 s each on 16 vCPUs (AMD EPYC, Intel Xeon, Intel Xeon 6975P-C).", "r²SCAN+rVV10 relaxation of a molecule in the DFT code, with the learned potential PET-MAD choosing the steps, 3 runs (10 to 13 atoms): 32 to 85 s each on 8 vCPUs (AMD EPYC, AMD EPYC 9755, Intel Xeon).", "r²SCAN+rVV10 single point of a molecule in the DFT code, with a search for lower electronic states, 5 runs (10 to 13 atoms): 40 to 61 s each on 8 vCPUs (AMD EPYC, AMD EPYC 9755, Intel Xeon).", "r²SCAN+rVV10 search for saddles and their ends in the DFT code, with the learned potential PET-MAD choosing the steps (117 atoms): 1,412 s on 16 vCPUs (Intel Xeon).", "rev-vdW-DF2 single point of a molecule in the DFT code, with a search for lower electronic states, 4 runs (10 to 13 atoms): 19 to 44 s each on 8 vCPUs (AMD EPYC).", "RPBE single point of a molecule in the DFT code, with a search for lower electronic states, 4 runs (10 to 13 atoms): 9 to 26 s each on 8 vCPUs (AMD EPYC).", "HSE06-D3(BJ) single point of a molecule in the DFT code, with a search for lower electronic states, 4 runs (10 to 13 atoms): 22 to 54 s each on 8 vCPUs (AMD EPYC).", "ωB97M-V single point of a molecule in the DFT code, with a search for lower electronic states, 2 runs (10 to 13 atoms): 58 to 81 s each on 8 vCPUs (AMD EPYC).", "rev-vdW-DF2 single point, with a search for lower electronic states, 3 runs (104 to 107 atoms): 31 to 259 s each on 16 vCPUs (AMD EPYC, Intel Xeon).", "RPBE single point, with a search for lower electronic states, 3 runs (104 to 107 atoms): 21 to 102 s each on 16 vCPUs (AMD EPYC, Intel Xeon).", "HSE06-D3(BJ) single point, with a search for lower electronic states, 2 runs (104 to 107 atoms): 155 to 407 s each on 16 vCPUs (AMD EPYC, AMD EPYC 9755).", "ωB97M-V single point, with a search for lower electronic states, 2 runs (104 to 107 atoms): 1,062 to 1,218 s each on 16 vCPUs (AMD EPYC 9755, Intel Xeon).", "rev-vdW-DF2 single points on 4 structures in the DFT code, with a search for lower electronic states (117 atoms): 213 s on 16 vCPUs (AMD EPYC).", "RPBE single points on 4 structures in the DFT code, with a search for lower electronic states (117 atoms): 104 s on 16 vCPUs (AMD EPYC).", "HSE06-D3(BJ) single points on 4 structures in the DFT code, with a search for lower electronic states (117 atoms): 78 s on one H100.", "ωB97M-V single points on 4 structures in the DFT code, with a search for lower electronic states (117 atoms): 111 s on one H100.", "r²SCAN+rVV10 force constants by finite differences in the DFT code, 5 runs (104 to 117 atoms): 382 to 2,374 s each on 16 vCPUs (AMD EPYC, Intel Xeon, Intel Xeon 6975P-C).", "r²SCAN+rVV10 force constants by finite differences in the DFT code, 2 runs (10 to 13 atoms): 194 to 238 s each on 8 vCPUs (AMD EPYC).", "search for bound states with the learned potential PET-MAD and D3(BJ) (117 atoms): 313 s on 16 vCPUs (Intel Xeon).", "HSE06-D3(BJ) single point, with a search for lower electronic states (104 atoms): 11 s on one H200.", "ωB97M-V single point, with a search for lower electronic states (104 atoms): 33 s on one H200.", "search for low forms with the learned potential PET-MAD and D3(BJ) (107 atoms): 778 s on 16 vCPUs (Intel Xeon).", "r²SCAN+rVV10 relaxation of a molecule in the DFT code, with the learned potential OrbMol-v2 choosing the steps, 2 runs (10 to 13 atoms): 19 to 30 s each on 16 vCPUs (AMD EPYC).", "a run of the DFT code that needed more memory, 2 runs (10 to 13 atoms): 47 to 98 s each on 8 vCPUs (AMD EPYC).", "ωB97M-V single point of a molecule in the DFT code, with a search for lower electronic states, 2 runs (10 to 13 atoms): 16 to 26 s each on one H200."]}